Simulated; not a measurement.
{"formula": "CaPt4Sn12", "space_group": "Im-3", "property": "relaxed structure and formation energy", "method": {"name": "r²SCAN", "program": "dft", "known_error": "On alloys and other crystals with few anions or none in our tests, it missed measured formation enthalpies by 0.05 eV per atom and volumes by 1.5% on average. Its competing phases and elements may have used any of our builds. Put on one zero, their energies agreed within 0.13 meV per atom in nine of ten, but about one magnetic run in fifty ended in another state."}, "notes": ["A learned potential took the relaxation's first steps, and DFT finished it. No distortion of lower symmetry was looked for, except any that an order of spins or orbitals brings, so the crystal may be unstable against one.", "The values with spin–orbit coupling rest on a further run, with no atom moved. All the others leave it out.", "The hull is built from a list of measured and predicted phases of these elements, in the same method. Most of those were relaxed by a learned potential and then loosely by DFT, which in a few left the potential's cell as it was.", "In our tests the cohesive energies of 22 transition metals missed by 0.4 eV per atom on average, and a compound carries its elements' errors in proportion.", "The states at the Fermi level are averaged over about 0.1 eV.", "The formation energy is relative to fcc Ca, fcc Pt and grey Sn.", "Our list of phases has no other structure of this formula, so none was compared.", "r²SCAN puts grey tin, the reference for Sn, about 0.1 eV per atom too far below white tin, the metal (against the real difference in Mehl et al., arXiv:2010.07168). So a metal's formation energy can be about 0.1 eV too high for each Sn atom, as our fit to measured intermetallics also finds, with a wide scatter. That changes its energy above the hull only where elemental Sn is a competing phase."], "structure": {"cell": {"a": 9.465}, "sites": [["Ca", "2a", 0, 0, 0], ["Pt", "8c", 0.25, 0.25, 0.25], ["Sn", "24g", 0, 0.1576, 0.3434]], "relaxed_in": "r²SCAN", "before_relaxation": {"source": "a calculated one from the Alexandria database", "space_group": "Im-3", "cell": {"a": 9.535}, "sites": [["Ca", "2a", 0, 0, 0], ["Pt", "8c", 0.25, 0.25, 0.25], ["Sn", "24g", 0, 0.1576, 0.343]]}}, "values": {"formation_energy_eV_per_atom": -0.387, "energy_above_hull_meV_per_atom": 34, "cohesive_energy_eV_per_atom": 4.15, "band_gap_eV": 0.0, "states_at_fermi_level_per_eV_per_atom": 0.46, "unenhanced_sommerfeld_coefficient_mJ_per_K2_per_mol_of_atoms": 1.09, "density_g_per_cm3": 8.79, "volume_Å3_per_atom": 24.94, "magnetic_order": "none", "formation_energy_with_spin_orbit_eV_per_atom": -0.378, "band_gap_with_spin_orbit_eV": 0.0, "states_at_fermi_level_with_spin_orbit_per_eV_per_atom": 0.48, "dimensions_of_bonding": 3, "is_polar": false, "nearest_neighbours_Å": {"Pt–Sn": 2.67, "Ca–Sn": 3.58}, "neighbours": {"Ca": "12 Sn at 3.58 Å", "Pt": "6 Sn at 2.67 Å [octahedron, angles 84 to 96°]", "Sn": "2 Pt at 2.67 Å (125° apart), 2 Sn at 2.96 and 2.98 Å and 1 Ca at 3.58 Å [4 more Sn at 3.56 Å]"}, "lowest_mixture_of_other_formulas": [{"formula": "PtSn2", "space_group": "Fm-3m", "share_of_atoms": 0.441, "formation_energy_eV_per_atom": -0.438, "structure_is_from": "the Materials Project"}, {"formula": "Ca2Pt3Sn5", "space_group": "Pnma", "share_of_atoms": 0.294, "formation_energy_eV_per_atom": -0.773, "structure_is_from": "the Materials Project"}, {"formula": "Sn", "share_of_atoms": 0.265}], "energy_above_that_mixture_meV_per_atom": 34}, "notes_on_the_results": {"notes": ["The relaxed crystal is itself among the listed phases, one from Alexandria.", "No moments survive from a start with parallel spins."]}, "run_times": {"relaxation_and_ground_state": ["The learned potential PET-MAD, first guess at the structure, which DFT may not use (17 atoms): 19 s on 4 vCPUs (AMD EPYC).", "r²SCAN single point, 3 runs (17 atoms): from 16 s (5×5×5 k-mesh, light settings) to 34 s (6×6×6 k-mesh) on 4 vCPUs (Intel Xeon), summing to 81 s.", "r²SCAN single point (17 atoms, 5×5×5 k-mesh, spin-polarised, light settings): 10 s on 16 vCPUs (Intel Xeon).", "r²SCAN relaxation (17 atoms, 5×5×5 k-mesh, 4 steps): 7 s on 16 vCPUs (AMD EPYC).", "r²SCAN single point with band energies (17 atoms, 5×5×5 k-mesh, bands at 35 k-points): 23 s on 16 vCPUs (Intel Xeon).", "r²SCAN single point with density of states (17 atoms, 4×4×4 k-mesh, 8×8×8 k-mesh for the density of states): 8 s on 16 vCPUs (AMD EPYC).", "r²SCAN+SOC single point with density of states (17 atoms, 4×4×4 k-mesh, 8×8×8 k-mesh for the density of states): 66 s on 16 vCPUs (Intel Xeon).", "Together these used 37 vCPU-minutes."]}}